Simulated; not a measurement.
{"formula": "Y3Ni2In4", "space_group": "P-6", "property": "relaxed structure and formation energy", "method": {"name": "r²SCAN", "program": "dft", "known_error": "On alloys and other crystals with few anions or none in our tests, it missed measured formation enthalpies by 0.05 eV per atom and volumes by 1.5% on average. Its competing phases and elements may have used any of our builds. Put on one zero, their energies agreed within 0.13 meV per atom in nine of ten, but about one magnetic run in fifty ended in another state."}, "notes": ["A learned potential took the relaxation's first steps, and DFT finished it. No distortion of lower symmetry was looked for, except any that an order of spins or orbitals brings, so the crystal may be unstable against one.", "The hull is built from a list of measured and predicted phases of these elements, in the same method. Most of those were relaxed by a learned potential and then loosely by DFT, which in a few left the potential's cell as it was.", "In our tests the cohesive energies of 22 transition metals missed by 0.4 eV per atom on average, and a compound carries its elements' errors in proportion.", "The states at the Fermi level are averaged over about 0.1 eV.", "A label such as Ni1 counts that element's sites, in the structure's order.", "The formation energy is relative to hcp Y (ferromagnetic in r²SCAN, unlike the real metal; the moments lower that metal by about 40 meV per Y atom), ferromagnetic fcc Ni and tetragonal In.", "Our list of phases has no other structure of this formula, so none was compared."], "values": {"formation_energy_eV_per_atom": -0.593, "energy_above_hull_meV_per_atom": 0, "cohesive_energy_eV_per_atom": 4.07, "band_gap_eV": 0.0, "states_at_fermi_level_per_eV_per_atom": 0.34, "unenhanced_sommerfeld_coefficient_mJ_per_K2_per_mol_of_atoms": 0.79, "density_g_per_cm3": 7.2, "volume_Å3_per_atom": 21.62, "magnetic_order": "none", "dimensions_of_bonding": 3, "is_polar": false, "nearest_neighbours_Å": {"Ni–In": 2.68, "Y–Ni": 2.86, "In–In": 2.97}, "neighbours": {"Y": "3 Ni (2 at 2.86 and 1 at 3.12 Å) and 8 In at 3.18 to 3.43 Å", "Ni1": "6 In at 2.68 Å and 3 Y at 3.12 Å", "Ni2": "6 Y at 2.86 Å and 3 In at 2.95 Å", "In1": "3 In at 2.97 Å and 6 Y at 3.18 Å", "In2": "3 Ni (2 at 2.68 and 1 at 2.95 Å), 3 In (1 at 2.97 and 2 at 3.30 Å) and 6 Y (2 at 3.19, 2 at 3.30 and 2 at 3.43 Å)"}, "shortest_distances_of_other_pairs_Å": {"Y–Y": 3.71, "Ni–Ni": 3.77}, "lowest_mixture_of_other_formulas": [{"formula": "Y3NiIn5", "space_group": "P-62m", "share_of_atoms": 0.5, "formation_energy_eV_per_atom": -0.604, "structure_is_by_analogy": true}, {"formula": "YNiIn", "space_group": "P-62m", "share_of_atoms": 0.5, "formation_energy_eV_per_atom": -0.546, "structure_is_from": "the Materials Project"}], "energy_above_that_mixture_meV_per_atom": -18}, "structure": {"cell": {"a": 7.72, "c": 3.771}, "sites": [["Y", "3j", 0.0329, 0.4191, 0], ["Ni", "1a", 0, 0, 0], ["Ni", "1d", "1/3", "2/3", 0.5], ["In", "1f", "2/3", "1/3", 0.5], ["In", "3k", 0.0017, 0.7537, 0.5]], "relaxed_in": "r²SCAN", "before_relaxation": {"source": "a guess, made by putting other elements into another crystal's structure, and relaxing or resizing it with learned potentials", "space_group": "P-6", "cell": {"a": 7.728, "c": 3.78}, "sites": [["Y", "3j", 0.0314, 0.4208, 0], ["Ni", "1a", 0, 0, 0], ["Ni", "1d", "1/3", "2/3", 0.5], ["In", "1f", "2/3", "1/3", 0.5], ["In", "3k", 0.0044, 0.7555, 0.5]]}}, "notes_on_the_results": {"notes": ["The relaxed crystal is itself among the listed phases, one built by analogy with a form of Dy₃Co₂In₄.", "No lower state came from starting with parallel or opposed spins."]}, "run_times": {"relaxation_and_ground_state": ["The learned potential PET-OMat, first guess at the structure, which DFT may not use (9 atoms): 11 s on 4 vCPUs (AMD EPYC).", "r²SCAN single point, 8 runs (9 atoms): from 13 s (360 k-points, light settings) to 27 s (54 k-points, spin-polarised) on 4 vCPUs, summing to 2.6 min.", "r²SCAN single point, 2 runs (18 atoms, spin-polarised, light settings): 19 s (5×5×5 k-mesh) and 55 s (180 k-points) on 16 vCPUs (AMD EPYC).", "r²SCAN relaxation (9 atoms, 250 k-points, 5 steps): 13 s on 16 vCPUs (AMD EPYC).", "r²SCAN single point with band energies (9 atoms, 275 k-points, bands at 152 k-points): 16 s on 16 vCPUs (AMD EPYC).", "Together these used 39 vCPU-minutes."]}}